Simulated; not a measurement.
{"material": "amorphous SiO₂/largely crystalline HfO₂ with an oxide layer of 75% Te and 25% La", "family": "dipole layers between amorphous silica and largely crystalline hafnia", "design": {"dopant": "Te", "codopant": "La", "share": 25}, "added_cations_1e14_per_cm2": {"La": 1.81, "Te": 5.44}, "method": "Learned potentials made this structure. NEP89 quenched the two films, and PET-MAD relaxed them, and then, with every mass set to 25 u, melted the middle of the stack at 5000 K, held it at 3200 K for 4.5 ps, cooled it to 1400 K in 9 ps and then to 100 K, and relaxed it. r²SCAN at 500 eV (PAW, Γ point, dipole correction) then relaxed it for up to 12 steps, towards 0.12 eV/Å. Atoms tagged 0 stayed where the potentials put them, and those tagged 2 moved as one body. The undoped stacks' and crystalline oxides' values were calculated beforehand in the DFT code, with the same PAW files. A threshold shift is the vacuum step of a blank, which is the same stack with a layer of HfO₂, less this stack's.", "check_against_measurements": "This method missed its check: for six elements, differences between mean shifts were 0.32 V off, where 0.25 was allowed and predicting no change gives 0.44. That supports a large change's direction, and not its size. The other quantities are unchecked. No measured shift was compared for Te.", "limits": "There is no silicon channel, gate metal or fixed charge, and the layer was put at the interface by hand. The potentials have no explicit long-range electrostatics. PET-MAD's energies favour large dipoles more than r²SCAN's do, so it probably exaggerates differences between layers. The slab's free faces can set its gap. The melt's height is fixed by an assumed volume for each oxide, which the added thickness mostly repeats.", "note": "This is one small glass. Its step scatters from glass to glass by 0.6 to 1.2 V, depending on the layer, so only the mean of many is a prediction. A state's shares are as the DFT code divides it among the atoms, and another division would give other shares.", "zero_of_the_shifts": "The blank only adds HfO₂ to HfO₂, which should shift nothing, yet its vacuum step lies 0.26 ± 0.05 V from that of the stack with no layer, for an unknown cause. So the zero of these shifts is unsure by about that much, and those from the blank were mostly more negative than the measured ones.", "threshold_shift_of_all_cells_V": {"mean": -0.716, "standard_error": 0.081, "cells": 128, "mean_from_the_stack_with_no_layer": -0.451}, "r2SCAN": {"vacuum_step_hafnia_less_silica_eV": -0.505, "slab_gap_eV": 3.643, "highest_filled_state_shares": {"Si": 0.0, "O": 0.95, "Hf": 0.05, "Te": 0.0, "La": 0.0}, "lowest_empty_state_shares": {"Si": 0.0, "O": 0.47, "Hf": 0.03, "Te": 0.49, "La": 0.01}, "threshold_shift_V": -0.346, "largest_force_left_eV_per_angstrom": 0.115, "dopants": {"La": {"effective_coordination_number": 5.16, "oxygen_bond_angstrom": 2.365, "share_of_its_oxygens_on_Si": 0.17, "share_of_its_oxygens_on_Hf": 0.67}, "Te": {"effective_coordination_number": 3.42, "oxygen_bond_angstrom": 1.928, "share_of_its_oxygens_on_Si": 0.14, "share_of_its_oxygens_on_Hf": 0.71}}, "Si_O_Si_bridges": 45, "oxygens_on_one_Si": 6, "O_O_bonds": 0}, "structure_from_the_learned_potentials": {"cell_angstrom": [10.5, 10.5, 30.0], "elements": "Si O Si O O O O O O Si O O O O Si Si O Si O Si O O O O Si O Si Si O O Si O O Si Si Si O O O Si O Si O O O Si Si Si Si O O O O O O O O O O O Si Si O O Si O O Si O O O O O O O Hf Hf O O Hf O O O Hf O O Hf O Hf O O Hf O Hf O O Hf Hf O O Hf O O Hf O O O O Hf Hf Hf O O O O O Hf O Hf O O O O O O O O Hf Hf O O O Hf Hf Hf O O O O O O Hf Hf O O Te O Te O O Te O O Te O Te O O O O O O La La Te O O", "tags": "00010100001101010001111001111001111101100101001000011001000111011110001111212111112121212121211111221211212122221112212222211211122122121222122211111111111111111111111", "positions_angstrom": [[9.522, 5.212, 6.455], [1.116, 10.161, 7.666], [8.882, 2.516, 6.449], [2.514, 9.553, 11.713], [2.77, 6.05, 5.623], [8.261, 3.192, 12.423], [8.828, 3.955, 5.672], [6.67, 3.954, 9.021], [2.35, 8.626, 5.741], [1.227, 9.735, 6.076], [9.747, 8.109, 13.052], [9.446, 5.545, 12.528], [7.623, 1.512, 6.182], [4.16, 8.328, 10.046], [9.323, 7.994, 6.395], [3.407, 4.422, 9.18], [2.025, 3.406, 5.36], [4.542, 7.228, 8.906], [2.175, 1.933, 7.411], [2.76, 9.203, 10.149], [6.208, 2.277, 10.957], [0.895, 1.846, 9.638], [2.463, 2.062, 11.798], [5.944, 7.46, 8.087], [6.15, 8.318, 6.707], [4.996, 10.368, 11.951], [10.297, 6.883, 12.113], [10.426, 8.191, 9.414], [2.857, 0.121, 9.362], [8.635, 5.38, 7.823], [1.447, 2.0, 5.954], [8.571, 1.346, 10.494], [7.354, 0.726, 12.738], [6.551, 9.944, 12.124], [9.361, 4.162, 11.737], [1.468, 2.831, 10.816], [1.71, 0.561, 5.233], [4.263, 3.097, 9.454], [3.31, 3.578, 13.836], [3.375, 7.465, 6.191], [9.518, 6.581, 5.613], [7.61, 1.921, 11.691], [7.717, 8.217, 6.287], [4.278, 5.759, 9.596], [3.365, 7.484, 7.817], [2.111, 4.739, 6.337], [3.665, 9.94, 12.776], [8.258, 4.146, 8.798], [6.875, 0.624, 7.348], [3.033, 4.495, 7.632], [9.944, 7.774, 7.901], [7.226, 9.627, 10.66], [0.279, 3.391, 11.762], [5.924, 9.937, 6.8], [8.842, 2.826, 8.046], [1.529, 8.301, 9.614], [4.935, 7.755, 5.736], [0.576, 4.932, 6.835], [10.242, 9.147, 5.707], [9.907, 7.15, 10.542], [8.404, 10.382, 9.797], [5.795, 2.669, 9.45], [5.98, 1.523, 8.34], [9.813, 9.628, 9.857], [5.483, 7.927, 14.012], [8.964, 4.387, 10.2], [6.645, 8.769, 13.206], [1.67, 0.915, 8.564], [10.326, 1.927, 6.077], [8.086, 10.448, 8.193], [2.142, 4.218, 10.183], [1.357, 6.638, 12.311], [4.782, 3.722, 16.807], [8.411, 6.438, 21.114], [1.465, 4.664, 24.762], [1.446, 5.058, 19.423], [8.47, 6.109, 23.232], [5.038, 1.09, 17.252], [3.533, 8.948, 18.825], [3.168, 7.974, 20.51], [6.819, 6.75, 18.864], [1.362, 8.802, 20.504], [6.713, 2.273, 22.756], [8.29, 10.072, 18.578], [1.458, 2.22, 24.7], [5.598, 8.142, 15.605], [3.214, 3.516, 24.339], [3.174, 6.24, 19.354], [6.715, 3.523, 24.343], [4.819, 3.715, 20.871], [4.968, 9.914, 24.759], [3.066, 2.351, 20.67], [10.212, 7.516, 22.741], [6.8, 7.759, 20.619], [8.586, 8.856, 20.176], [8.481, 1.095, 21.161], [4.863, 10.338, 19.176], [6.73, 2.239, 17.244], [6.718, 10.243, 22.946], [8.471, 9.921, 24.757], [6.857, 2.337, 20.652], [3.218, 4.987, 22.947], [8.318, 0.93, 16.884], [10.289, 7.649, 20.673], [10.214, 10.242, 22.935], [0.188, 3.367, 18.732], [3.213, 2.266, 22.751], [1.406, 6.3, 21.135], [4.968, 0.857, 23.237], [10.218, 8.77, 24.325], [1.466, 0.854, 23.224], [10.206, 2.27, 22.745], [6.427, 9.195, 18.275], [3.184, 1.167, 19.009], [1.398, 3.63, 20.866], [8.466, 2.228, 24.708], [4.968, 6.105, 23.235], [8.602, 3.404, 17.205], [3.219, 8.768, 24.329], [6.728, 7.521, 22.75], [3.221, 7.514, 22.746], [3.22, 10.239, 22.938], [4.962, 4.666, 24.767], [1.441, 1.133, 21.143], [10.388, 6.374, 19.104], [1.467, 7.473, 24.694], [4.94, 1.142, 20.98], [3.451, 2.317, 17.365], [10.244, 2.247, 20.644], [8.477, 7.477, 24.707], [6.717, 4.993, 22.953], [3.052, 6.217, 15.124], [8.466, 0.861, 23.23], [1.467, 6.1, 23.228], [6.955, 7.633, 16.943], [4.961, 2.223, 24.712], [6.661, 5.577, 16.561], [4.973, 7.474, 24.705], [8.467, 4.671, 24.764], [10.216, 4.987, 22.943], [3.226, 0.548, 13.878], [6.723, 8.771, 24.335], [10.213, 3.517, 24.335], [1.469, 9.914, 24.75], [6.863, 0.985, 19.11], [2.123, 2.136, 13.862], [5.129, 8.952, 20.758], [5.683, 4.535, 15.31], [6.744, 2.981, 15.31], [6.534, 3.44, 18.88], [9.991, 2.136, 17.286], [8.748, 8.638, 17.236], [8.568, 3.521, 20.594], [9.519, 8.436, 14.954], [3.147, 3.719, 18.94], [4.811, 5.045, 19.491], [2.238, 2.014, 15.894], [9.889, 1.001, 18.88], [5.437, 6.433, 13.444], [5.151, 6.348, 20.999], [1.555, 5.289, 17.252], [8.149, 7.235, 15.193], [3.292, 5.762, 12.842], [8.459, 5.06, 18.908], [2.041, 6.911, 16.501], [4.016, 8.568, 13.57], [0.432, 7.191, 15.403]]}, "structure_after_r2SCAN": {"cell_angstrom": [10.5, 10.5, 30.0], "elements": "Si O Si O O O O O O Si O O O O Si Si O Si O Si O O O O Si O Si Si O O Si O O Si Si Si O O O Si O Si O O O Si Si Si Si O O O O O O O O O O O Si Si O O Si O O Si O O O O O O O Hf Hf O O Hf O O O Hf O O Hf O Hf O O Hf O Hf O O Hf Hf O O Hf O O Hf O O O O Hf Hf Hf O O O O O Hf O Hf O O O O O O O O Hf Hf O O O Hf Hf Hf O O O O O O Hf Hf O O Te O Te O O Te O O Te O Te O O O O O O La La Te O O", "tags": "00010100001101010001111001111001111101100101001000011001000111011110001111212111112121212121211111221211212122221112212222211211122122121222122211111111111111111111111", "positions_angstrom": [[9.522, 5.212, 6.455], [1.116, 10.161, 7.666], [8.882, 2.516, 6.449], [2.553, 9.452, 11.724], [2.77, 6.05, 5.623], [8.239, 3.159, 12.42], [8.828, 3.955, 5.672], [6.67, 3.954, 9.021], [2.35, 8.626, 5.741], [1.227, 9.735, 6.076], [10.139, 7.999, 13.106], [9.505, 5.501, 12.518], [7.623, 1.512, 6.182], [4.187, 8.348, 10.016], [9.323, 7.994, 6.395], [3.395, 4.409, 9.174], [2.025, 3.406, 5.36], [4.542, 7.228, 8.906], [2.175, 1.933, 7.411], [2.773, 9.19, 10.144], [6.201, 2.258, 10.961], [0.877, 1.825, 9.632], [2.507, 2.072, 11.776], [5.944, 7.46, 8.087], [6.15, 8.318, 6.707], [5.035, 10.244, 11.932], [10.464, 6.767, 12.081], [10.449, 8.172, 9.418], [2.85, 0.124, 9.379], [8.635, 5.38, 7.823], [1.447, 2.0, 5.954], [8.56, 1.319, 10.492], [7.354, 0.658, 12.724], [6.591, 9.842, 12.118], [9.362, 4.118, 11.739], [1.458, 2.792, 10.818], [1.71, 0.561, 5.233], [4.27, 3.103, 9.46], [3.721, 3.282, 13.807], [3.375, 7.465, 6.191], [9.518, 6.581, 5.613], [7.598, 1.872, 11.695], [7.717, 8.217, 6.287], [4.256, 5.755, 9.593], [3.365, 7.484, 7.817], [2.111, 4.739, 6.337], [3.732, 9.782, 12.777], [8.258, 4.146, 8.798], [6.875, 0.624, 7.348], [3.033, 4.495, 7.632], [9.944, 7.774, 7.901], [7.269, 9.564, 10.648], [0.259, 3.309, 11.762], [5.924, 9.937, 6.8], [8.842, 2.826, 8.046], [1.554, 8.293, 9.578], [4.935, 7.755, 5.736], [0.576, 4.932, 6.835], [10.242, 9.147, 5.707], [9.972, 7.124, 10.549], [8.423, 10.353, 9.793], [5.8, 2.665, 9.455], [5.98, 1.523, 8.34], [9.84, 9.614, 9.848], [5.545, 7.68, 13.867], [8.968, 4.362, 10.201], [6.693, 8.645, 13.173], [1.67, 0.915, 8.564], [10.326, 1.927, 6.077], [8.086, 10.448, 8.193], [2.125, 4.176, 10.16], [1.502, 6.371, 12.134], [4.876, 3.692, 16.61], [8.793, 5.931, 20.96], [1.847, 4.163, 24.62], [1.825, 4.59, 19.29], [8.852, 5.608, 23.09], [5.424, 0.791, 17.007], [3.853, 8.524, 18.71], [3.522, 7.518, 20.387], [7.199, 6.361, 18.712], [1.712, 8.316, 20.392], [7.095, 1.773, 22.614], [8.663, 9.583, 18.478], [1.841, 1.72, 24.558], [5.749, 7.531, 15.468], [3.596, 3.016, 24.197], [3.561, 5.791, 19.228], [7.097, 3.023, 24.201], [5.285, 3.226, 20.714], [5.35, 9.414, 24.617], [3.457, 1.872, 20.536], [10.594, 7.015, 22.6], [7.189, 7.255, 20.517], [8.932, 8.372, 20.075], [8.86, 0.62, 21.01], [5.214, 9.888, 19.016], [7.234, 1.678, 17.076], [7.1, 9.742, 22.804], [8.853, 9.42, 24.615], [7.236, 1.882, 20.49], [3.6, 4.487, 22.805], [8.763, 0.354, 16.738], [10.647, 7.146, 20.538], [10.597, 9.742, 22.793], [0.598, 2.843, 18.573], [3.595, 1.766, 22.609], [1.78, 5.819, 20.989], [5.35, 0.357, 23.095], [10.6, 8.269, 24.183], [1.848, 0.354, 23.082], [10.589, 1.769, 22.603], [6.755, 8.831, 17.979], [3.608, 0.782, 18.816], [1.771, 3.155, 20.724], [8.848, 1.727, 24.566], [5.35, 5.605, 23.094], [9.062, 2.858, 16.981], [3.602, 8.268, 24.187], [7.11, 7.021, 22.608], [3.604, 7.014, 22.604], [3.602, 9.738, 22.796], [5.344, 4.166, 24.625], [1.837, 0.656, 20.98], [10.754, 5.883, 18.959], [1.85, 6.972, 24.553], [5.296, 0.642, 20.831], [3.887, 2.022, 17.216], [10.625, 1.759, 20.506], [8.86, 6.977, 24.565], [7.099, 4.493, 22.811], [3.129, 5.865, 14.87], [8.848, 0.361, 23.088], [1.849, 5.6, 23.086], [7.236, 7.232, 16.763], [5.343, 1.723, 24.571], [7.171, 5.144, 16.442], [5.355, 6.973, 24.563], [8.849, 4.171, 24.622], [10.599, 4.487, 22.801], [3.274, 0.406, 13.841], [7.105, 8.27, 24.193], [10.596, 3.017, 24.193], [1.851, 9.414, 24.608], [7.237, 0.496, 18.976], [2.338, 2.06, 13.87], [5.535, 8.475, 20.557], [6.039, 4.223, 15.231], [6.917, 2.584, 15.276], [6.916, 2.932, 18.633], [10.456, 1.607, 17.162], [9.134, 8.089, 17.19], [8.938, 3.042, 20.374], [9.896, 8.147, 15.035], [3.564, 3.31, 18.868], [5.187, 4.598, 19.361], [2.525, 1.811, 15.871], [10.269, 0.491, 18.757], [5.446, 6.304, 13.058], [5.526, 5.854, 20.88], [1.927, 4.822, 17.128], [8.338, 7.188, 14.965], [3.432, 5.402, 12.626], [8.808, 4.597, 18.667], [2.259, 6.466, 16.356], [4.102, 8.463, 13.631], [0.512, 6.632, 15.471]]}, "run_times": ["melt and quench of 2 cells with the learned potential PET-MAD, 64 runs (167 atoms): 2,096 to 5,328 s each on 4 vCPUs (AMD EPYC, Intel Xeon).", "r²SCAN relaxation, 128 runs (167 atoms): 142 to 1,165 s each on 16 vCPUs (AMD EPYC, Intel Xeon).", "HSE06 single point, 4 runs (167 atoms): 651 to 1,505 s each on 16 vCPUs (AMD EPYC, Intel Xeon)."]}